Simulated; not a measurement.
{"formula": "ScTiPt6", "space_group": "P4/mmm", "property": "plasma frequency and Fermi velocity", "method": {"name": "r²SCAN", "program": "The DFT code and BoltzTraP2 26.3.1", "known_error": "In our tests on 28 metals, its plasma frequencies missed the measured ones by 13% in the median and were mostly too high, most of all in the magnets Fe and FeSn, at 1.7 and 2.6 times the measured."}, "notes": ["BoltzTraP2 interpolated the bands from 168 irreducible k-points. The sums over the Fermi surface are at 300 K, without spin–orbit coupling. The plasma frequency is Drude's, unscreened. All electrons are taken to have one mean free path λ, which isn't calculated. Correlations that make electrons heavier are left out."], "values": {"plasma_frequency_eV": 3.49, "rms_fermi_velocity_1e5_m_per_s": 4.1, "resistivity_times_mean_free_path_1e-16_ohm_m2": 18.9, "lowest_plasma_frequency_eV": 3.36, "highest_plasma_frequency_eV": 3.56, "resistivity_times_mean_free_path_along_best_axis_1e-16_ohm_m2": 18.2, "resistivity_times_mean_free_path_along_worst_axis_1e-16_ohm_m2": 20.6}, "structure": {"cell": {"a": 3.948, "c": 7.898}, "sites": [["Sc", "1a", 0, 0, 0], ["Ti", "1b", 0, 0, 0.5], ["Pt", "1c", 0.5, 0.5, 0], ["Pt", "1d", 0.5, 0.5, 0.5], ["Pt", "4i", 0, 0.5, 0.2574]], "relaxed_in": "r²SCAN", "starting_structure": "a calculated one from the Alexandria database"}, "ground_state": {"method": "r²SCAN", "program": "dft", "energy_above_hull_meV_per_atom": 0, "magnetic_order": "none"}, "notes_on_the_results": {"notes": ["The plasma frequency is 3.56 eV in the ab plane and 3.36 along c, with a root mean square of 3.49. On their own k-mesh, these sums have 0.43 states per eV and atom at the Fermi level.", "The resistivity times λ is 18.2 × 10⁻¹⁶ Ω m² in the ab plane and 20.6 along c, with a harmonic mean of 18.9."]}, "run_times": {"this_property": ["r²SCAN single point with band energies, 2 runs (8 atoms, 384 k-points): 16 s (bands at 72 k-points) and 19 s (bands at 168 k-points) on 4 vCPUs (AMD EPYC).", "r²SCAN single point with band energies (8 atoms, 384 k-points, bands at 320 k-points): 13 s on 16 vCPUs (AMD EPYC).", "BoltzTraP2, band interpolation and Boltzmann transport, 2 runs (8 atoms, 8 bands): 8 s (72 irreducible k-points) and 10 s (168 irreducible k-points) on 4 vCPUs (AMD EPYC).", "Together these used 7.0 vCPU-minutes."]}}